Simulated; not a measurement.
{"material": "amorphous In₄₆Zn₃₇Sn₁₇ oxide", "family": "amorphous oxide semiconductors", "design": {"base": "In", "second": "Zn", "second_percent": 37, "third": "Sn", "third_percent": 17, "fourth": null, "fourth_percent": 0}, "nominal_atomic_percent": {"In": 19.17, "O": 58.33, "Sn": 7.08, "Zn": 15.42}, "method": "One cell of this glass, which learned potentials quenched from the melt and DFT then relaxed. One cell's values scatter about the glass's. Springs kept the hot anions from pairing. So fast a quench leaves more disorder than a real glass has, and the composition may really crystallise or unmix. VASP then calculated the cells in r²SCAN+rVV10 at one k-point, without spin. A cell counts as relaxed if no force is over 0.15 eV/Å. A learned potential proposes how the ions follow a strain or a field, and directions in which it slides are pinned. That can leave one cell's modulus a fifth too high. The moduli are Voigt's averages, an upper bound. Neighbours are counted within 1.32 times the cation's usual distance to its three nearest anions, and their means are over the cations. The mean bond length averages each kind of bond's median. The formation energy is from the elements' crystals and molecules, whose runs had their own cutoff and k-meshes, with no correction. The electrons' responses are plain r²SCAN's. The spectrum is of independent electrons on a finer mesh, with the empty bands raised by HSE06's shift. Tauc's line is fitted where α is 30,000 to 200,000 per cm, and no gap is given where it ends well below the cells' lowest transitions. The index is at 633 nm, from ε∞ in a finite field, with that spectrum's dispersion.", "check_against_measurements": {"summary": "Against measurements on dense films and bulk glasses of oxides and oxynitrides, this method's mean error, and its root-mean-square error in a change, were: density 1% low and 5% (45 cases); Young's modulus 18% low and 21% (29 cases); index 1% high and 3% (34 cases); dielectric constant κ 3% low and 37% (76 cases); Tauc gap 13% low and 23% (31 cases, and 1 with no value). Over amorphous materials of all sorts, they were 1% high and 2% for 50 bond lengths, and 1% high and 13% for 53 coordination numbers. No formation energy or thermal conductivity was compared.", "properties": {"density": {"bar": "met", "least_change_taken_as_resolved": "12%"}, "Young's modulus": {"bar": "missed, with an error in a change of 21% (23% among films), against a bar of 11% and 64% for predicting no change", "least_change_taken_as_resolved": "26%"}, "refractive index": {"bar": "missed, with an error in a change of 4.1% among films, against a bar of 3.5% and 19% for predicting no change", "least_change_taken_as_resolved": "7%"}, "dielectric constant κ": {"bar": "missed, with an error in a change of 37% (45% among films), against a bar of 15% and 90% for predicting no change", "least_change_taken_as_resolved": "57%"}, "mean bond length": {"bar": "missed, with an error in a change of 2.7% among films, against a bar of 2% and 22% for predicting no change", "least_change_taken_as_resolved": "4%"}, "mean coordination number": {"bar": "missed, with an error in a change of 13% (15% among films), against a bar of 10% and 69% for predicting no change", "least_change_taken_as_resolved": "17%"}}}, "atoms_in_the_cell": {"In": 20, "O": 60, "Sn": 7, "Zn": 16}, "density_g_per_cm3": 6.516, "youngs_modulus_gpa": 118.616, "mean_coordination": 5.233, "mean_bond_length_angstrom": 2.1, "formation_energy_ev_per_atom": -1.727, "bulk_modulus_gpa": 120.255, "shear_modulus_gpa": 44.406, "failures": [], "structure_from_the_learned_potential": {"cubic_cell_side_angstrom": 10.959, "positions_angstrom": {"In": [[10.896, 9.601, 9.731], [7.21, 5.468, 0.994], [1.627, 1.459, 0.939], [8.746, 4.091, 6.424], [2.233, 3.783, 3.007], [0.672, 1.768, 8.866], [9.425, 1.636, 3.95], [6.078, 4.024, 3.706], [8.974, 10.805, 6.84], [9.621, 9.16, 4.183], [3.112, 9.868, 9.877], [4.028, 6.283, 6.083], [10.056, 7.065, 6.852], [8.477, 2.011, 9.112], [0.943, 3.961, 5.946], [7.081, 7.398, 6.738], [7.064, 9.543, 2.274], [3.315, 1.624, 6.072], [9.198, 6.114, 3.737], [4.179, 9.466, 4.917]], "O": [[0.063, 6.472, 2.393], [9.612, 8.304, 0.044], [7.91, 4.85, 2.882], [7.163, 9.399, 0.198], [6.041, 3.668, 1.547], [0.362, 0.995, 2.661], [0.728, 9.176, 3.564], [0.766, 3.461, 1.505], [6.916, 1.653, 10.363], [9.913, 1.541, 7.667], [10.086, 3.436, 4.899], [2.583, 5.459, 7.462], [8.904, 2.165, 1.92], [4.759, 0.119, 9.337], [1.472, 10.655, 8.684], [5.038, 10.943, 6.135], [2.727, 7.875, 5.331], [4.356, 8.552, 0.1], [1.312, 8.083, 10.53], [8.744, 6.845, 8.471], [6.002, 0.464, 1.777], [10.537, 4.961, 7.27], [6.447, 8.648, 8.388], [0.644, 8.013, 7.85], [10.885, 0.506, 10.782], [0.658, 5.621, 9.94], [7.889, 0.691, 5.09], [10.11, 3.081, 9.951], [8.342, 6.047, 5.737], [7.139, 3.381, 5.402], [2.78, 7.661, 2.335], [5.637, 6.511, 1.848], [3.307, 8.392, 8.29], [7.926, 3.967, 8.386], [1.931, 2.302, 4.609], [7.137, 0.904, 7.675], [10.454, 0.069, 5.136], [9.046, 9.83, 8.814], [3.066, 4.954, 1.316], [4.837, 2.514, 7.18], [1.833, 5.247, 4.437], [3.211, 10.751, 3.469], [10.667, 7.135, 4.856], [2.19, 2.639, 10.078], [5.538, 6.125, 7.594], [5.015, 2.178, 4.361], [1.94, 2.723, 7.357], [8.863, 10.488, 2.732], [9.28, 5.381, 0.33], [2.735, 10.719, 0.721], [5.212, 9.03, 3.076], [4.845, 3.73, 9.661], [6.702, 6.494, 10.181], [8.028, 7.876, 3.33], [3.573, 6.18, 9.976], [3.366, 2.385, 1.866], [5.485, 7.92, 5.538], [2.335, 10.695, 5.896], [8.782, 8.804, 6.144], [4.866, 5.529, 4.346]], "Sn": [[3.9, 6.762, 0.945], [1.47, 7.258, 3.81], [7.97, 8.251, 9.739], [6.311, 1.636, 5.897], [10.813, 6.811, 0.467], [1.31, 0.102, 4.161], [2.001, 6.86, 8.883]], "Zn": [[3.279, 3.783, 8.451], [3.577, 9.479, 1.92], [9.827, 0.37, 1.363], [5.396, 1.966, 9.021], [6.283, 4.899, 8.887], [5.835, 7.192, 3.671], [7.087, 2.033, 1.326], [1.904, 9.33, 7.124], [5.963, 10.832, 10.825], [5.784, 10.341, 7.839], [5.016, 7.421, 9.172], [9.88, 3.525, 0.938], [1.685, 4.299, 10.942], [4.34, 3.524, 0.573], [9.636, 4.922, 9.194], [4.504, 1.122, 2.792]]}}, "structure_relaxed_by_dft": {"cubic_cell_side_angstrom": 10.937, "positions_angstrom": {"In": [[10.882, 9.583, 9.715], [7.198, 5.464, 0.997], [1.617, 1.464, 0.943], [8.731, 4.072, 6.424], [2.244, 3.794, 3.005], [0.683, 1.765, 8.844], [9.401, 1.651, 3.941], [6.056, 4.008, 3.695], [8.957, 10.78, 6.828], [9.591, 9.133, 4.174], [3.104, 9.844, 9.853], [4.009, 6.279, 6.069], [10.037, 7.047, 6.845], [8.474, 1.997, 9.103], [0.947, 3.964, 5.936], [7.06, 7.382, 6.716], [7.045, 9.511, 2.267], [3.304, 1.628, 6.057], [9.192, 6.065, 3.742], [4.173, 9.448, 4.896]], "O": [[0.068, 6.463, 2.396], [9.603, 8.286, 0.048], [7.884, 4.832, 2.883], [7.153, 9.377, 0.196], [6.025, 3.667, 1.537], [0.351, 1.007, 2.657], [0.719, 9.162, 3.552], [0.767, 3.467, 1.515], [6.909, 1.638, 10.34], [9.903, 1.547, 7.637], [10.064, 3.46, 4.869], [2.568, 5.445, 7.436], [8.877, 2.162, 1.917], [4.738, 0.119, 9.307], [1.478, 10.638, 8.666], [5.024, 10.918, 6.12], [2.706, 7.881, 5.337], [4.356, 8.539, 0.088], [1.327, 8.067, 10.521], [8.756, 6.816, 8.482], [5.987, 0.45, 1.772], [10.524, 4.949, 7.255], [6.447, 8.625, 8.365], [0.638, 8.003, 7.843], [10.853, 0.512, 10.752], [0.659, 5.613, 9.913], [7.867, 0.679, 5.061], [10.106, 3.078, 9.927], [8.32, 6.025, 5.736], [7.141, 3.357, 5.376], [2.778, 7.655, 2.338], [5.632, 6.502, 1.843], [3.307, 8.368, 8.261], [7.904, 3.942, 8.377], [1.922, 2.322, 4.602], [7.133, 0.896, 7.654], [10.422, 0.072, 5.132], [9.037, 9.81, 8.792], [3.059, 4.952, 1.322], [4.83, 2.518, 7.161], [1.84, 5.258, 4.44], [3.192, 10.736, 3.468], [10.645, 7.123, 4.855], [2.196, 2.627, 10.065], [5.524, 6.104, 7.57], [4.996, 2.176, 4.353], [1.937, 2.719, 7.343], [8.839, 10.452, 2.72], [9.263, 5.372, 0.346], [2.718, 10.7, 0.715], [5.199, 9.016, 3.067], [4.835, 3.724, 9.643], [6.697, 6.481, 10.16], [7.998, 7.831, 3.319], [3.561, 6.16, 9.957], [3.358, 2.382, 1.867], [5.466, 7.903, 5.523], [2.317, 10.693, 5.891], [8.75, 8.785, 6.133], [4.83, 5.497, 4.339]], "Sn": [[3.894, 6.755, 0.945], [1.467, 7.251, 3.809], [7.962, 8.232, 9.722], [6.296, 1.627, 5.882], [10.802, 6.796, 0.472], [1.296, 0.107, 4.156], [2.0, 6.843, 8.861]], "Zn": [[3.282, 3.784, 8.424], [3.575, 9.472, 1.915], [9.794, 0.366, 1.354], [5.386, 1.963, 9.004], [6.268, 4.884, 8.867], [5.84, 7.17, 3.669], [7.061, 2.028, 1.325], [1.903, 9.301, 7.087], [5.944, 10.806, 10.798], [5.772, 10.312, 7.819], [5.011, 7.404, 9.159], [9.864, 3.516, 0.94], [1.683, 4.294, 10.917], [4.328, 3.51, 0.567], [9.612, 4.925, 9.183], [4.491, 1.113, 2.781]]}}, "run_times": ["melt and quench on the learned potential PET-MAD-S 1.6 (with VASP's single points, to correct its pressure), 6 runs (96 to 103 atoms): 2,375 to 4,301 s each on 16 vCPUs (AMD EPYC, Intel Xeon).", "r²SCAN+rVV10 relaxation in VASP, 6 runs (96 to 103 atoms): 1,882 to 2,435 s each on 16 vCPUs (AMD EPYC, Intel Xeon).", "r²SCAN response to a field in VASP, 4 runs (96 to 103 atoms): 1,783 to 3,111 s each on 16 vCPUs (AMD EPYC, Intel Xeon).", "r²SCAN+rVV10 force constants in VASP, 4 runs (96 to 103 atoms): 1,273 to 2,425 s each on 16 vCPUs (AMD EPYC, Intel Xeon).", "r²SCAN+rVV10 elastic constants in VASP, 6 runs (96 to 103 atoms): 1,887 to 3,708 s each on 16 vCPUs (AMD EPYC).", "HSE06 levels in VASP, 4 runs (96 to 103 atoms): 328 to 421 s each on 16 vCPUs (AMD EPYC).", "r²SCAN optical spectrum in VASP, 4 runs (96 to 103 atoms): 1,036 to 2,069 s each on 16 vCPUs (AMD EPYC, Intel Xeon)."]}